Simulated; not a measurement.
{"formula": "Sr2Ni2Zn15", "space_group": "R-3m", "property": "Bader charges", "method": {"name": "r²SCAN, with Bader's analysis of the density", "program": "our DFT code", "known_error": "In our tests on over 100 crystals, our DFT code's and VASP's mean charges of an element differed by 0.01 e in the median, and by about 0.3 e at most, in perchlorates, where our DFT code's match a calculation with all the electrons."}, "notes": ["Sites are numbered by element in the order of the structure's list, and are given only where an element's atoms differ by 0.05 e or more.", "A Bader charge is not an oxidation state: in a salt it's usually smaller, and in an alloy it also counts how the atoms share the space.", "Our own script averages the atoms' charges, and gives any maximum of the density on a bond between two like atoms of a non-metal or metalloid to those atoms.", "Electrons between the atoms, as in an electride, count as an atom's unless the density has a maximum there."], "values": {"mean_charges_e": {"Sr": 1.31, "Ni": -0.27, "Zn": -0.14}, "charges_of_unlike_sites_e": {"Zn1": -0.1, "Zn2": -0.12, "Zn3": -0.18}, "mean_basin_volumes_Å3": {"Sr": 18.1, "Ni": 14.7, "Zn": 15.9}}, "structure": {"cell": {"a": 8.984, "c": 13.02}, "sites": [["Sr", "6c", 0, 0, 0.3395], ["Ni", "6c", 0, 0, 0.0972], ["Zn", "9d", 0.5, 0, 0.5], ["Zn", "18f", 0.2786, 0, 0], ["Zn", "18h", 0.1632, 0.8368, 0.1783]], "relaxed_in": "r²SCAN", "starting_structure": "a calculated one from the Alexandria database"}, "ground_state": {"method": "r²SCAN", "program": "our DFT code", "energy_above_hull_meV_per_atom": 71, "magnetic_order": "none"}, "run_times": {"this_property": ["Our DFT code, r²SCAN single point with Bader charges (19 atoms, 400 k-points): 27 s on 16 vCPUs (Intel Xeon)."]}}